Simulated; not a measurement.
{"formula": "C10H28N32O8", "space_group": "P-1", "property": "orbital make-up of the electronic states", "method": {"name": "r²SCAN+rVV10, with Löwdin's projections of the states", "program": "our DFT code", "known_error": "In our tests on 61 crystals, our DFT code and VASP agreed within 0.05 eV on a centre and 1 point on a share nine times in ten, but another choice of orbitals often changes a share by 10 to 60% of itself, and typically moves a centre by 0.1 eV, or by 0.3 for an early metal's d and 0.7 for a metal's p."}, "notes": ["Our DFT code projects the states on free atoms' orbitals, made orthogonal by Löwdin's method, and our own script averages over energy, so counts and shares are approximate.", "A shell's centre is the mean energy of the middle 80% of its filled states, over all its element's atoms, and its marks are the means around their 10% and 90% points. Its count includes its share of the bonds, so a formally empty shell has one too.", "Energies are from the valence-band top, and states are counted down to −12 eV. A shell may have gaps between its marks, so its centre is a mean and needn't be a level. Weight in a distant band can pull a mark far out, and the centre too.", "The shares of the highest filled and the lowest empty state are means over any states that are degenerate with them. Those within 0.3 eV can differ, since a flatter band nearby can outweigh that state.", "The rest of the states lies in shells that aren't named, such as most elements' outer s, or in no orbital, as between the atoms.", "The remaining notes are on the crystal's structure and ground state.", "In a crystal of molecules, the gap in r²SCAN+rVV10 was typically 35 to 45% narrower than by G₀W₀ in our tests."], "caution": "Some of these results are doubtful; see the notes after them.", "values": {"filled_shells": {"C 2p": {"electrons_per_atom": 2.0, "centre_eV": -6.76, "lower_mark_eV": -11.1, "upper_mark_eV": -2.1}, "H 1s": {"electrons_per_atom": 0.4, "centre_eV": -8.13, "lower_mark_eV": -10.7, "upper_mark_eV": -4.9}, "O 2p": {"electrons_per_atom": 4.7, "centre_eV": -4.25, "lower_mark_eV": -8.6, "upper_mark_eV": -1.9}, "N 2p": {"electrons_per_atom": 3.3, "centre_eV": -5.57, "lower_mark_eV": -10.3, "upper_mark_eV": -1.5}}, "shares_within_0.3_eV_of_the_valence_band_top_percent": {"N 2p": 77, "C 2p": 20, "the rest": 2}, "shares_within_0.3_eV_of_the_conduction_band_bottom_percent": {"N 2p": 59, "O 2p": 24, "C 2p": 13, "H 1s": 1, "the rest": 3}, "shares_of_the_highest_filled_state_percent": {"N 2p": 79, "C 2p": 19, "the rest": 2}, "shares_of_the_lowest_empty_state_percent": {"N 2p": 55, "O 2p": 33, "C 2p": 7, "H 1s": 1, "the rest": 4}}, "structure": {"cell": {"a": 9.159, "b": 9.275, "c": 9.803, "alpha": 110.45, "beta": 95.86, "gamma": 116.54}, "sites": [["C", "2i", 0.0165, 0.4746, 0.0583], ["C", "2i", 0.1392, 0.3995, 0.203], ["C", "2i", 0.2319, 0.9402, 0.1398], ["C", "2i", 0.2977, 0.7515, 0.5335], ["C", "2i", 0.444, 0.9773, 0.0445], ["H", "2i", 0.0387, 0.9898, 0.1169], ["H", "2i", 0.0625, 0.6576, 0.6931], ["H", "2i", 0.0589, 0.9197, 0.2549], ["H", "2i", 0.1692, 0.1946, 0.6251], ["H", "2i", 0.2215, 0.3247, 0.3484], ["H", "2i", 0.2384, 0.0004, 0.8438], ["H", "2i", 0.2421, 0.3856, 0.9205], ["H", "2i", 0.3227, 0.1929, 0.9948], ["H", "2i", 0.338, 0.2043, 0.6777], ["H", "2i", 0.3341, 0.8377, 0.3485], ["H", "2i", 0.3558, 0.3859, 0.2351], ["H", "2i", 0.3476, 0.605, 0.0336], ["H", "2i", 0.3891, 0.4682, 0.7794], ["H", "2i", 0.4114, 0.6245, 0.7387], ["O", "2i", 0.0591, 0.2148, 0.4573], ["O", "2i", 0.1102, 0.8413, 0.4039], ["O", "2i", 0.2481, 0.2185, 0.7158], ["O", "2i", 0.463, 0.5969, 0.8119], ["N", "2i", 0.0044, 0.6116, 0.7676], ["N", "2i", 0.0697, 0.7928, 0.5042], ["N", "2i", 0.082, 0.5657, 0.8575], ["N", "2i", 0.0844, 0.9277, 0.1589], ["N", "2i", 0.157, 0.4587, 0.0937], ["N", "2i", 0.1591, 0.7471, 0.576], ["N", "2i", 0.2367, 0.0581, 0.9528], ["N", "2i", 0.2428, 0.3602, 0.2625], ["N", "2i", 0.2905, 0.4811, 0.0315], ["N", "2i", 0.3032, 0.9969, 0.0395], ["N", "2i", 0.3239, 0.8895, 0.2026], ["N", "2i", 0.3682, 0.7975, 0.4303], ["N", "2i", 0.3905, 0.7027, 0.5998], ["N", "2i", 0.4568, 0.9118, 0.1411], ["N", "2i", 0.4828, 0.278, 0.4628], ["N", "2i", 0.4948, 0.2219, 0.5645]], "relaxed_in": "r²SCAN+rVV10", "starting_structure": "a measured one from the Crystallography Open Database"}, "ground_state": {"method": "r²SCAN+rVV10", "program": "our DFT code", "energy_above_hull_meV_per_atom": 296, "magnetic_order": "none"}, "notes_on_the_results": {"notes": ["What a shell has below the lowest energy that is counted, as in the 2s bands of N, O and F, is left out, so its count can be short. That limit may run through a band here, so the marks and centres of C 2p, H 1s and N 2p may depend on it."]}, "run_times": {"this_property": ["Our DFT code, r²SCAN+rVV10 single point with density of states (78 atoms, 48 k-points, 392-point k-mesh for the density of states): 4.7 min on 16 vCPUs (Intel Xeon)."]}}